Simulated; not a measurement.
{"step": "As• + NH₃ → As–NH₂ + H", "site": "a dangling bond on As, backed by two Ga and one As", "place": "1.6 Å into the GaAs from interface 2, the lower As-terminated (001) face of GaAs under Al₂O₃", "stack": "Al₂O₃ on As-terminated GaAs(001)", "series": ["a molecule that passivates one dangling bond and frees an H atom (at H108, a dangling bond on As, backed by two Ga and one As) in a stack of Al₂O₃ on As-terminated GaAs(001), by the molecule", "the step X• + NH₃ → X–NH₂ + H (X is the site's own atom), at the dangling bonds in a stack of Al₂O₃ on As-terminated GaAs(001)"], "model": "The clean cell has 242 atoms and is 11.3 × 11.3 Å in the plane. It repeats 19 Å of GaAs and 12 Å of amorphous Al₂O₃, with no vacuum. The cell is a periodic stack of 19 Å of GaAs(001), at its own r²SCAN lattice in the plane, and 12 Å of amorphous Al₂O₃, of about 3.1 g/cm³. The channel's two faces have 12 As–Al and 4 As–H bonds, and 4 As–As between their own atoms. The film has just enough oxygen to close every shell. The learned potentials NEP89 and PET-MAD melted the film and cooled it over about 110 ps, with restraints that kept the faces' chosen bonds, the layers and a small dipole, and kept it from crystallising. It was chosen from several such quenches for a clean gap and a weak field in the channel, in r²SCAN. r²SCAN made and undid 24 defects in it, to let it settle, and relaxed its atoms and its period. A real interface has many local structures, and this is only one model. Its faces' As was allowed to bond to the film's metal but not to O, which sets a large dipole. Eight As atoms there are threefold. In HSE06 the film's bands, and probably its defects' levels with them, lie 1.0 eV lower against the channel than on a cation-terminated (001) face, and the barrier for electrons is 0.4 eV in place of 1.4. Measured barriers are nearer the latter.", "method": "Plane-wave PAW DFT in our DFT code, with waves that fade out about a cutoff of 510 eV and end at 561, the one k-point (¼, ¼, ¼) and 0.01 eV of Gaussian smearing. A model of springs sketched routes for this step, with its possible partners and the sides from which they meet. PET-MAD and another learned potential followed those, and proposed 6 routes. The meta-GGA r²SCAN took a single point at each one's top, and relaxed the ends of each, with all atoms free in a fixed lattice. It ran a climbing-image nudged elastic band of five inner images on 3 of them, and the one with about the lowest top is given, with a preference for the named bonds and for low ends. The screened hybrid HSE06 then relaxed that route's ends and band again. The values in the double range-separated hybrid HISS and the long-range corrected hybrid LC-ωPBE are single points on HSE06's structures. The values in r²SCAN+rVV10 and the GGA RPBE are single points on r²SCAN's structures. The periodic images of each stage's fitted dipole are removed by this study's own model of layered dielectrics. Every functional's start, top and end were solved with a search for lower electronic states. This is one step at one site of one model, and another mechanism can be lower. The energies have no vibrations, tunnelling or temperature.", "known_errors": "Against 10 measured activation energies of H₂'s reaction with dangling bonds and of the H's loss, with zero-point terms, HSE06 was 0.35 eV off on average (16% of their size). That missed our marks, but beat predicting no change between like cases. The others' mean misses were: HISS 0.36 eV (17%), r²SCAN 0.39 eV (18%). At the Si and Ge of a channel, its barriers counted from H₂ in the gas were on average 0.33 eV too low (21%), and its energies to free an H atom 0.48 eV too high (18%). Some of the measured barriers count from H₂ dissolved in the oxide, which could move that first error by 0.1 eV (6%) either way. Those are all in Si, SiGe, SiC or SiO₂, and no other material's, passivant's or step's energy was checked. In 162 cases drawn at random, a wider search from another seed found a top over 0.1 eV lower in r²SCAN for 11, by up to 1.05 eV (65% of its barrier). In 124 cases, VASP's r²SCAN barrier on the same structures differed by 0.01 eV on average (0.9%).", "notes": ["In HSE06 and r²SCAN the H that is given off ends bonded to As6, and not as a free atom.", "In HSE06 and r²SCAN the program warned that an end may lie above its minimum, which would make the barrier from it too low.", "In HSE06 the path passes a well of at least 0.26 eV, so it is more than one step, and only one of its tops was climbed.", "In HSE06 the path dips at least 0.26 eV under its start on that side of the top, so the barrier from that dip is higher.", "In r²SCAN the step between the relaxed ends differs from its name, as As1–As8 also breaks.", "In r²SCAN the path passes a well of at least 0.29 eV, so it is more than one step, and only one of its tops was climbed.", "In r²SCAN the path dips at least 0.29 eV under its start on that side of the top, so the barrier from that dip is higher.", "In r²SCAN another route's start, with the reactants placed otherwise, lies 0.78 eV under this one's, so the barrier from there is that much higher.", "The two paths differ in whether As1–As8 changes, so some of the functionals' spread may come from that."], "conventions": "The reaction energy is the end's less the start's. Each is this route's own local minimum, with the reactants or the products side by side, and their lowest form can lie well under it. Atoms keep their numbers in the clean stack, but for added ones and the site's own H, which follow those, and z runs across the layers. Each near atom is given in one periodic image, so a bond may cross the cell's edge. An IAO charge is an atom's charge in our DFT code's intrinsic atomic orbitals.", "bonds_in_HSE06": {"broken": ["N243–H246"], "formed": ["As5–N243", "As6–H246"]}, "barrier_eV": {"HSE06": 0.52, "HISS": 0.64, "LC-ωPBE": 0.58, "r²SCAN": 0.41, "r²SCAN+rVV10": 0.4, "RPBE": 0.21}, "reverse_barrier_eV": {"HSE06": 1.1, "HISS": 1.25, "LC-ωPBE": 1.33, "r²SCAN": 1.0, "r²SCAN+rVV10": 0.98, "RPBE": 0.81}, "reaction_energy_eV": {"HSE06": -0.58, "HISS": -0.6, "LC-ωPBE": -0.75, "r²SCAN": -0.59, "r²SCAN+rVV10": -0.58, "RPBE": -0.6}, "agreement_of_the_functionals": {"spread_of_the_barrier": "0.43 eV, or 83% of HSE06's barrier", "all_give_the_reaction_energy_one_sign": true}, "paths": {"HSE06": {"distance_along_it_angstrom": [0.0, 1.78, 1.8, 3.52, 4.98, 6.03, 7.28], "uncorrected_energy_eV": [0.0, -0.26, -0.26, 0.0, 0.53, -0.31, -0.58], "lengths_angstrom": {"As5–N243": [2.9, 2.86, 2.86, 2.91, 2.83, 1.95, 1.91], "As6–H246": [2.44, 2.92, 2.92, 2.45, 1.69, 1.51, 1.51], "N243–H246": [1.03, 1.02, 1.02, 1.03, 1.44, 2.33, 2.51]}}, "r²SCAN": {"distance_along_it_angstrom": [0.0, 1.55, 2.19, 3.09, 4.11, 5.79, 6.1], "uncorrected_energy_eV": [0.0, -0.29, -0.28, -0.26, 0.41, -0.59, -0.59], "lengths_angstrom": {"As1–As8": [2.55, 2.55, 2.56, 2.57, 2.57, 2.85, 2.86], "As5–N243": [2.89, 2.86, 2.85, 2.81, 2.82, 1.93, 1.93], "As6–H246": [2.5, 2.94, 2.75, 2.43, 1.69, 1.51, 1.51], "N243–H246": [1.03, 1.02, 1.02, 1.02, 1.44, 2.48, 2.49]}}}, "hydrogen's_vibrations_in_r²SCAN": {"moving_atoms_with_all_others_held": ["H246"], "harmonic_modes_per_cm": {"start": [939, 1234, 3140], "top": ["607i", 1002, 1110], "end": [533, 553, 2210]}, "zero_point_energy_to_add_eV": {"barrier": {"H": -0.198, "D": -0.14}, "reverse_barrier": {"H": -0.073, "D": -0.052}, "reaction_energy": {"H": -0.125, "D": -0.088}}}, "rates": {"about": "Estimates as (kT/h) exp(−barrier/kT), with any zero-point term above, and with no entropy or tunnelling. They are for atoms that already lie as at that end, so the supply of a reactant isn't in them. A barrier under 0.15 eV has none, nor has a path with no top between its ends, or an end that is held or that lies over a dip. The isotope ratio is from the harmonic partition functions of the modes above. An error of 0.1 eV is a factor of 18 at 125 °C, and of 6 at 400 °C.", "reverse at 125 °C": {"log10_per_second": {"HSE06": -0.1, "HISS": -2.0, "LC-ωPBE": -3.0, "r²SCAN": 1.2, "r²SCAN+rVV10": 1.4, "RPBE": 3.6}, "spread_in_decades": 6.6, "rate_over_that_with_D_for_every_moving_H": 2.2}, "reverse at 400 °C": {"log10_per_second": {"HSE06": 5.5, "HISS": 4.3, "LC-ωPBE": 3.7, "r²SCAN": 6.2, "r²SCAN+rVV10": 6.4, "RPBE": 7.6}, "spread_in_decades": 3.9, "rate_over_that_with_D_for_every_moving_H": 1.8}}, "electrons_in_HSE06": {"gap of GaAs, eV": 1.25, "start": {"iao_charges": {"N243": -0.7, "H244": 0.3, "H245": 0.32, "H246": 0.3, "As5": 0.03}, "hirshfeld_spins": {"As5": 0.56}, "localised orbitals over the valence edge of GaAs": [{"eV": 0.71, "spin": "down", "filling": 0.0, "largest_shares": {"As5": 0.42}}]}, "top": {"iao_charges": {"N243": -0.79, "H244": 0.27, "H245": 0.28, "H246": 0.14, "As5": 0.04}, "hirshfeld_spins": {"As5": 0.54}, "localised orbitals over the valence edge of GaAs": [{"eV": -0.38, "spin": "up", "filling": 1.0, "largest_shares": {"As5": 0.2, "N243": 0.07, "As6": 0.06, "H246": 0.04}}, {"eV": 0.88, "spin": "down", "filling": 0.0, "largest_shares": {"As5": 0.4}}]}, "end": {"iao_charges": {"N243": -0.75, "H244": 0.31, "H245": 0.32, "H246": -0.04, "As5": 0.39}, "hirshfeld_spins": {"As1": 0.3, "As8": 0.18, "Al211": 0.07}, "localised orbitals over the valence edge of GaAs": [{"eV": 0.72, "spin": "up", "filling": 1.0, "largest_shares": {"As1": 0.24, "As8": 0.18, "Al211": 0.07, "As7": 0.05}}]}}, "ends_in_HSE06": {"start": [{"atom": "N243", "bonds_angstrom": {"H245": 1.013, "H244": 1.016, "H246": 1.028, "Al179": 1.955}, "bond_angles_degrees": [100.7, 104.8, 107.0, 112.9, 114.9, 115.4]}, {"atom": "H244", "bonds_angstrom": {"N243": 1.016}}, {"atom": "H245", "bonds_angstrom": {"N243": 1.013}}, {"atom": "H246", "bonds_angstrom": {"N243": 1.028}}, {"atom": "As5", "bonds_angstrom": {"As4": 2.393, "Ga13": 2.518, "Ga14": 2.521}, "bond_angles_degrees": [111.8, 114.5, 127.9]}], "end": [{"atom": "N243", "bonds_angstrom": {"H244": 1.015, "H245": 1.025, "As5": 1.915, "Al179": 2.022}, "bond_angles_degrees": [92.5, 104.1, 104.3, 106.3, 108.0, 137.7]}, {"atom": "H244", "bonds_angstrom": {"N243": 1.015}}, {"atom": "H245", "bonds_angstrom": {"N243": 1.025}}, {"atom": "H246", "bonds_angstrom": {"As6": 1.514}}, {"atom": "As5", "bonds_angstrom": {"N243": 1.915, "As4": 2.434, "Ga14": 2.522, "Ga13": 2.543}, "bond_angles_degrees": [99.4, 106.5, 107.0, 108.3, 108.8, 125.6]}]}, "near_atoms_in_HSE06_angstrom": {"start": {"H246": [-0.43, -0.5, -0.67], "N243": [-1.12, -1.24, -0.49], "As6": [1.02, 0.99, 0.6], "H244": [-0.65, -1.75, 0.26], "H245": [-1.91, -0.76, -0.08], "O202": [-0.25, 1.81, -1.92], "Al180": [1.94, 1.26, -1.82], "Al179": [-1.6, -2.31, -2.06], "O240": [0.38, -2.56, -1.91], "Al153": [-1.94, 1.49, -2.14], "Ga9": [2.38, -0.15, 2.19], "O130": [-2.76, 0.03, -1.86], "Ga16": [-0.25, 2.64, 1.97], "O225": [2.57, -0.52, -2.14], "Al118": [1.81, -2.01, -2.66], "As5": [-2.5, -2.2, 1.86], "Al211": [0.31, -4.05, -0.94], "Ga14": [-0.31, -3.12, 2.71], "Ga13": [-3.54, 0.04, 2.36], "As8": [1.51, -3.97, 1.16], "O235": [-3.45, -2.47, -1.69], "O200": [-1.68, -2.13, -3.76], "O198": [-1.43, -4.15, -1.59], "Al209": [-4.24, -0.87, -2.08], "As4": [-4.07, -3.95, 1.41], "As18": [-4.76, -1.52, 3.91], "As23": [-1.71, -4.54, 4.09]}, "top, those over 0.1 Å from the start": {"H246": [0.0, 0.0, 0.0], "N243": [-0.97, -1.02, -0.34], "As6": [1.13, 1.1, 0.61], "H244": [-0.46, -1.63, 0.29], "H245": [-1.71, -0.59, 0.21], "Al179": [-1.63, -1.78, -1.98], "O240": [0.28, -2.51, -1.88], "O130": [-2.62, -0.07, -1.95], "As5": [-2.45, -2.27, 1.72], "Al211": [0.13, -3.99, -0.92], "Ga13": [-3.52, -0.07, 2.35], "O235": [-3.42, -2.38, -1.65], "O200": [-1.66, -2.0, -3.71], "O198": [-1.59, -4.25, -1.5]}, "end, those over 0.1 Å from the start": {"H246": [0.07, 0.09, 0.61], "N243": [-1.52, -1.71, -0.14], "As6": [1.17, 1.13, 0.69], "H244": [-0.53, -1.55, 0.05], "H245": [-1.92, -0.79, -0.38], "Al180": [1.89, 1.22, -1.91], "Al179": [-1.7, -2.4, -2.03], "O240": [0.24, -2.52, -1.82], "Ga9": [2.57, -0.21, 2.23], "O130": [-2.68, -0.11, -1.8], "Ga16": [-0.28, 2.74, 2.1], "Al118": [1.7, -2.05, -2.61], "As5": [-2.26, -2.09, 1.59], "Al211": [0.16, -4.09, -0.88], "O235": [-3.55, -2.53, -1.78], "O198": [-1.55, -4.23, -1.63], "As4": [-3.92, -3.86, 1.33], "As18": [-4.61, -1.47, 3.93]}}, "other_routes_in_r²SCAN": ["Its top lies 0.13 eV over the given one's, and in it As5–N243 doesn't change as named.", "Its top lies 0.12 eV over the given one's, and in it As1–As8 also breaks."], "run_times": ["r²SCAN relaxation in our DFT code (242 atoms): 146 s on 16 vCPUs (AMD EPYC).", "r²SCAN single point with a search for lower states in our DFT code, 5 runs (241 to 245 atoms): 100 to 269 s each on 32 vCPUs (AMD EPYC).", "sketches of the reaction's routes from a model of springs: 5 s on 2 vCPUs (AMD EPYC).", "searches for saddles and their ends with a learned potential, and not DFT (245 atoms): 160 s on one shared H100.", "r²SCAN single point in our DFT code, 6 runs (245 atoms): 132 to 307 s each on 16 vCPUs (AMD EPYC, Intel Xeon).", "r²SCAN relaxation of a reaction's end in our DFT code, 15 runs (241 to 245 atoms): 242 to 1,391 s each on 16 vCPUs (AMD EPYC, AMD EPYC 9755, Intel Xeon).", "search of the reaction's routes with the learned potential PET-MAD (245 atoms): 912 s on 16 vCPUs (Intel Xeon).", "r²SCAN elastic band in our DFT code, 3 runs (245 atoms): 2,587 to 5,333 s each on 32 vCPUs (AMD EPYC 9755).", "HSE06 relaxation in our DFT code (242 atoms): 32 s on one H200.", "HSE06 single point with a search for lower states in our DFT code (242 atoms): 48 s on one H200.", "HSE06 relaxation of a reaction's end in our DFT code, 2 runs (245 atoms): 1,357 to 2,992 s each on 32 vCPUs (Intel Xeon).", "HSE06 elastic band in our DFT code (245 atoms): 445 s on one H100.", "HSE06 single point with a search for lower states in our DFT code, 4 runs (241 to 245 atoms): 53 to 63 s each on one H100.", "HSE06 relaxation of a reaction's end in our DFT code (241 atoms): 52 s on one H100.", "HISS single point with a search for lower states in our DFT code, 4 runs (241 to 245 atoms): 63 to 83 s each on one H100.", "HISS single point with a search for lower states in our DFT code (242 atoms): 74 s on one H200.", "RPBE single point with a search for lower states in our DFT code, 5 runs (241 to 245 atoms): 111 to 642 s each on 32 vCPUs (AMD EPYC, Intel Xeon).", "r²SCAN+rVV10 single point with a search for lower states in our DFT code, 5 runs (241 to 245 atoms): 139 to 457 s each on 32 vCPUs (AMD EPYC, Intel Xeon).", "LC-ωPBE single point with a search for lower states in our DFT code, 4 runs (241 to 245 atoms): 110 to 149 s each on one H100.", "LC-ωPBE single point with a search for lower states in our DFT code (242 atoms): 105 s on one H200.", "r²SCAN displacements of hydrogen in our DFT code, 3 runs (245 atoms): 579 to 1,249 s each on 16 vCPUs (AMD EPYC, AMD EPYC 9755, Intel Xeon)."]}